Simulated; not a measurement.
{"formula": "C8H8I2NO2Rh", "space_group": "P-1", "property": "relaxed structure and formation energy", "method": {"name": "r²SCAN+rVV10", "program": "dft", "known_error": "On molecular and organic crystals with hydrogen in our tests, none with a Hubbard U, it put 14 formation energies 0.1 eV per atom below their measured enthalpies, and made volumes 5% too small, on average. Its competing phases and elements may have used any of our builds. Put on one zero, their energies agreed within 0.13 meV per atom in nine of ten, but about one magnetic run in fifty ended in another state."}, "notes": ["The values with spin–orbit coupling rest on a further run, with no atom moved. All the others leave it out.", "The hull is built from a list of measured and predicted phases of these elements, in the same method. Most of those were relaxed by a learned potential and then loosely by DFT, which in a few left the potential's cell as it was.", "In our tests the cohesive energies of 22 transition metals missed by 0.4 eV per atom on average, and a compound carries its elements' errors in proportion.", "The formation energy leaves out zero-point energy, which matters with so much hydrogen.", "The cohesive energy is relative to free atoms, and not to free molecules.", "An organic compound can lie far above the hull and still keep, since its bonds change only over high barriers.", "The groups are judged by their atoms' distances, and leave out bonds to metals.", "A label such as H1 counts that element's sites, in the structure's order.", "The formation energy is relative to N₂ molecules, H₂ molecules, fcc Rh, graphite, O₂ molecules and solid I₂.", "Our list of phases has no other structure of this formula, so none was compared.", "In a crystal of molecules, the gap in r²SCAN+rVV10 was typically 35 to 45% narrower than by G₀W₀ in our tests."], "structure": {"cell": {"a": 6.952, "b": 7.415, "c": 12.653, "alpha": 78.27, "beta": 86.53, "gamma": 75.87}, "sites": [["N", "2i", 0.2454, 0.3615, 0.2917], ["H", "2i", 0.0419, 0.6189, 0.2398], ["H", "2i", 0.1773, 0.6062, 0.3575], ["H", "2i", 0.2204, 0.3227, 0.4581], ["H", "2i", 0.2977, 0.627, 0.2278], ["H", "2i", 0.2705, 0.3845, 0.1258], ["H", "2i", 0.3216, 0.9689, 0.4825], ["H", "2i", 0.3792, 0.0356, 0.1371], ["H", "2i", 0.4156, 0.8229, 0.3204], ["Rh", "2i", 0.2222, 0.6972, 0.7932], ["C", "2i", 0.165, 0.9388, 0.7131], ["C", "2i", 0.1864, 0.5683, 0.2785], ["C", "2i", 0.1889, 0.7738, 0.9244], ["C", "2i", 0.2569, 0.2508, 0.3907], ["C", "2i", 0.2856, 0.2859, 0.2024], ["C", "2i", 0.3145, 0.0563, 0.4025], ["C", "2i", 0.3451, 0.0921, 0.2103], ["C", "2i", 0.3624, 0.9753, 0.3117], ["O", "2i", 0.131, 0.0881, 0.6601], ["O", "2i", 0.1704, 0.8225, 0.0054], ["I", "2i", 0.2818, 0.5865, 0.6019], ["I", "2i", 0.3052, 0.3376, 0.9009]], "relaxed_in": "r²SCAN+rVV10", "before_relaxation": {"source": "a measured one from the Crystallography Open Database", "space_group": "P-1", "cell": {"a": 7.137, "b": 7.503, "c": 12.697, "alpha": 78.93, "beta": 87.86, "gamma": 75.72}, "sites": [["N", "2i", 0.2457, 0.3558, 0.2893], ["H", "2i", 0.0538, 0.6059, 0.2512], ["H", "2i", 0.1882, 0.5943, 0.3484], ["H", "2i", 0.2207, 0.3, 0.4481], ["H", "2i", 0.2684, 0.6191, 0.2313], ["H", "2i", 0.28, 0.3615, 0.134], ["H", "2i", 0.3224, 0.9778, 0.4641], ["H", "2i", 0.3836, 0.0423, 0.1463], ["H", "2i", 0.4153, 0.8489, 0.3136], ["Rh", "2i", 0.2235, 0.6943, 0.7897], ["C", "2i", 0.1589, 0.9362, 0.7123], ["C", "2i", 0.1836, 0.5619, 0.2792], ["C", "2i", 0.1851, 0.7712, 0.9217], ["C", "2i", 0.2551, 0.2468, 0.3876], ["C", "2i", 0.2908, 0.2828, 0.2008], ["C", "2i", 0.3166, 0.055, 0.397], ["C", "2i", 0.3528, 0.0929, 0.2079], ["C", "2i", 0.3691, 0.9778, 0.3072], ["O", "2i", 0.1209, 0.0836, 0.6634], ["O", "2i", 0.1621, 0.8195, 0.0009], ["I", "2i", 0.2845, 0.5874, 0.6007], ["I", "2i", 0.3145, 0.3438, 0.8971]]}}, "values": {"formation_energy_eV_per_atom": -0.233, "energy_above_hull_meV_per_atom": 216, "cohesive_energy_eV_per_atom": 4.76, "band_gap_eV": 2.45, "gap_is_direct": false, "least_direct_gap_eV": 2.54, "density_g_per_cm3": 2.72, "volume_Å3_per_atom": 14.07, "magnetic_order": "none", "formation_energy_with_spin_orbit_eV_per_atom": -0.23, "band_gap_with_spin_orbit_eV": 2.4, "least_direct_gap_with_spin_orbit_eV": 2.43, "covalent_groups_of_non_metals_per_formula_unit": {"C6H8N": 1, "CO": 2}, "dimensions_of_bonding": 0, "is_polar": false, "nearest_neighbours_Å": {"H–C": 1.08, "C–O": 1.14, "N–C": 1.35, "Rh–C": 1.83, "Rh–I": 2.68}, "neighbours": {"N": "3 C (2 at 1.35 and 1 at 1.46 Å)", "H1, H2, H3, H4, H5, H6, H7 and H8": "1 C at 1.08 to 1.09 Å", "Rh": "2 C at 1.83 and 1.85 Å (95° apart) and 2 I at 2.68 and 2.69 Å [RhC₂I₂ square, angles 85 to 95°]", "C1 and C3": "1 O at 1.14 to 1.15 Å and 1 Rh at 1.83 to 1.85 Å (O–C–Rh 178 to 179°)", "C2": "3 H at 1.09 Å and 1 N at 1.46 Å", "C4 and C5": "1 H at 1.08 Å, 1 N at 1.35 Å and 1 C at 1.38 Å (N–C–C 120 to 121°)", "C6, C7 and C8": "1 H at 1.08 Å and 2 C at 1.38 to 1.39 Å (C–C–C 119 to 120°)", "O1 and O2": "1 C at 1.14 to 1.15 Å", "I1 and I2": "1 Rh at 2.68 to 2.69 Å"}, "shortest_distances_of_other_pairs_Å": {"Rh–O": 2.98}, "lowest_mixture_of_other_formulas": [{"formula": "C", "share_of_atoms": 0.364}, {"formula": "H2O", "space_group": "R-3", "share_of_atoms": 0.273, "formation_energy_eV_per_atom": -1.067, "structure_is_from": "the Materials Project"}, {"formula": "NH4I", "space_group": "P4/nmm", "share_of_atoms": 0.273, "formation_energy_eV_per_atom": -0.499, "structure_is_from": "the Materials Project"}, {"formula": "RhI3", "space_group": "C2/m", "share_of_atoms": 0.061, "formation_energy_eV_per_atom": -0.356, "structure_is_from": "the Materials Project"}, {"formula": "Rh", "share_of_atoms": 0.03}], "energy_above_that_mixture_meV_per_atom": 216}, "measured": ["Measured at 150 K: a = 7.137 Å, b = 7.503 Å, c = 12.697 Å, α = 78.93°, β = 87.86° and γ = 75.72° (Haynes et al., Journal of the Chemical Society, Dalton Transactions, 2002; COD 7011499). The relaxed volume is 4.2% smaller. In the measured cell, the relaxed fractional coordinates put every atom but H within 0.10 Å of its measured place, and every H within 0.24 Å. A measured place of H is often rough, above all where it was found with X-rays, which hardly see H and put it too near the atom that it is bonded to.", "Measured: volume 14.70 Å³/atom (150 K, diffraction)."], "notes_on_the_results": {"notes": ["DFT reaches this structure both by itself and after a learned potential has taken the relaxation's first steps. No distortion of lower symmetry was looked for, except any that an order of spins or orbitals brings, so the crystal may be unstable against one.", "The strongest bonds, judged by their lengths, form separate C₆H₈N and RhC₂O₂I₂ groups, and the shortest contact between those is H–H at 2.35 Å. That joins two of one kind of part, and not parts of different kinds. Between atoms other than H it is O–O at 3.07 Å.", "No moments survive from a start with parallel spins.", "The band gap is indirect, from the zone-boundary point k = (0.5, 0, 0) to the zone-boundary point k = (0, 0, 0.5). The least direct gap lies at the zone-boundary point k = (0.5, 0, 0). Here k is in the reciprocal axes of the conventional cell."]}, "run_times": {"relaxation_and_ground_state": ["The learned potential PET-MAD, first guess at the structure, which DFT may not use (44 atoms): 19 s on 4 vCPUs (Intel Xeon).", "r²SCAN+rVV10 single point, 3 runs (44 atoms): from 8 s (18 k-points, spin-polarised) to 14 s (12 k-points) on 16 vCPUs, summing to 34 s.", "r²SCAN+rVV10 relaxation, 4 runs (44 atoms): from 13 s (12 k-points, 6 steps) to 65 s (18 k-points, 15 steps) on 16 vCPUs, summing to 2.0 min.", "r²SCAN+rVV10 single point with band energies, 3 runs (44 atoms, 18 k-points): from 9 s (bands at 15 k-points) to 46 s (bands at 87 k-points) on 16 vCPUs, summing to 69 s.", "r²SCAN+rVV10+SOC single point with band energies (44 atoms, 12 k-points, bands at 14 k-points): 33 s on 16 vCPUs (Intel Xeon).", "Together these used 69 vCPU-minutes."]}}